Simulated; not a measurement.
{"formula": "YMgAg", "space_group": "Pnma", "property": "relaxed structure and formation energy", "method": {"name": "r²SCAN", "program": "dft", "known_error": "On alloys and other crystals with few anions or none in our tests, it missed measured formation enthalpies by 0.05 eV per atom and volumes by 1.5% on average. Its competing phases and elements may have used any of our builds. Put on one zero, their energies agreed within 0.13 meV per atom in nine of ten, but about one magnetic run in fifty ended in another state."}, "notes": ["The hull is built from a list of measured and predicted phases of these elements, in the same method. Most of those were relaxed by a learned potential and then loosely by DFT, which in a few left the potential's cell as it was.", "In our tests the cohesive energies of 22 transition metals missed by 0.4 eV per atom on average, and a compound carries its elements' errors in proportion.", "The states at the Fermi level are averaged over about 0.1 eV.", "The formation energy is relative to hcp Y (ferromagnetic in r²SCAN, unlike the real metal; the moments lower that metal by about 40 meV per Y atom), hcp Mg and fcc Ag."], "structure": {"cell": {"a": 7.121, "b": 4.675, "c": 8.428}, "sites": [["Y", "4c", 0.037, 0.25, 0.1763], ["Mg", "4c", 0.1412, 0.25, 0.5569], ["Ag", "4c", 0.2575, 0.25, 0.8743]], "relaxed_in": "r²SCAN", "before_relaxation": {"source": "a calculated one from the Alexandria database", "space_group": "Pnma", "cell": {"a": 7.147, "b": 4.696, "c": 8.457}, "sites": [["Y", "4c", 0.036, 0.25, 0.1768], ["Mg", "4c", 0.144, 0.25, 0.5567], ["Ag", "4c", 0.2581, 0.25, 0.8745]]}}, "values": {"formation_energy_eV_per_atom": -0.259, "energy_above_hull_meV_per_atom": 25, "cohesive_energy_eV_per_atom": 3.16, "band_gap_eV": 0.0, "states_at_fermi_level_per_eV_per_atom": 0.61, "unenhanced_sommerfeld_coefficient_mJ_per_K2_per_mol_of_atoms": 1.43, "density_g_per_cm3": 5.23, "volume_Å3_per_atom": 23.38, "magnetic_order": "none", "dimensions_of_bonding": 3, "is_polar": false, "nearest_neighbours_Å": {"Mg–Ag": 2.79, "Y–Ag": 2.99}, "neighbours": {"Y": "5 Ag (1 at 2.99, 2 at 3.17 and 2 at 3.22 Å), 6 Mg at 3.29 to 3.48 Å and 4 Y (2 at 3.77 and 2 at 3.82 Å)", "Mg": "4 Ag (1 at 2.79, 1 at 2.80 and 2 at 2.89 Å), 2 Mg at 3.23 Å and 6 Y at 3.29 to 3.48 Å [distorted cuboctahedron]", "Ag": "4 Mg (1 at 2.79, 1 at 2.80 and 2 at 2.89 Å) and 5 Y (1 at 2.99, 2 at 3.17 and 2 at 3.22 Å)"}, "lowest_mixture_of_other_formulas": [{"formula": "Y5Mg8Ag5", "space_group": "Pmma", "share_of_atoms": 0.75, "formation_energy_eV_per_atom": -0.242, "structure_is_by_analogy": true}, {"formula": "YAg", "space_group": "Pm-3m", "share_of_atoms": 0.25, "formation_energy_eV_per_atom": -0.323, "structure_is_from": "the Materials Project"}], "energy_above_that_mixture_meV_per_atom": 3}, "measured": ["Measured on YMgAg (P-62m): volume 23.37 Å³/atom (diffraction)."], "notes_on_the_results": {"notes": ["DFT reaches this structure both by itself and after a learned potential has taken the relaxation's first steps. No distortion of lower symmetry was looked for, except any that an order of spins or orbitals brings, so the crystal may be unstable against one.", "The crystal lies 25 meV per atom above another structure of this formula, a measured one (COD 1509459) in space group P-62m. That structure has a formation energy of −0.284 eV per atom and 23.5 Å³ per atom, and is listed with 9 atoms in its primitive cell. On its own mesh of k-points, that structure's gap is zero in r²SCAN.", "No lower state came from starting with parallel or opposed spins. The first, coarse run had moments, which died in the relaxation."]}, "run_times": {"relaxation_and_ground_state": ["The learned potential PET-MAD, first guess at the structure, which DFT may not use (12 atoms): 10 s on 4 vCPUs (AMD EPYC).", "r²SCAN single point, 15 runs (12 atoms): from 7 s (120 k-points, light settings) to 2.7 min (108 k-points, spin-polarised, light settings) on 4 vCPUs, summing to 8.9 min.", "r²SCAN single point, 8 runs: from 6 s (12 atoms, 120 k-points, spin-polarised, light settings) to 59 s (24 atoms, 64 k-points, spin-polarised, light settings) on 16 vCPUs, summing to 4.4 min.", "r²SCAN relaxation, 4 runs (12 atoms): from 22 s (144 k-points, 7 steps) to 72 s (320 k-points, 9 steps) on 16 vCPUs (Intel Xeon), summing to 3.4 min.", "r²SCAN relaxation (12 atoms, 48 k-points, 4 steps): 34 s on 4 vCPUs (Intel Xeon).", "r²SCAN single point with band energies (12 atoms, 168 k-points, bands at 170 k-points): 22 s on 16 vCPUs (Intel Xeon).", "Together these used 2.8 vCPU-hours."]}}